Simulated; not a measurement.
{"formula": "Hf2InC", "space_group": "P6_3/mmc", "property": "sound speeds, the Debye temperature, and rough estimates of the thermal conductivity", "method": {"name": "Christoffel's equation for sound, starting from the crystal as relaxed in AM05", "program": "VASP 6.6.1", "run_in": "AM05", "by_quantity": ["Debye temperature, longitudinal speed of sound, transverse speed of sound: AM05, from the elastic constants"], "in_general": "The elastic constants, from strained cells in the ground state's own method, give the speeds and the Debye temperature. Cahill's model gives the conductivity of a glass, and Slack's formula a rough one for the crystal, with no scattering calculated and the anharmonicity guessed from Poisson's ratio. In our test on 51 measured crystals, with r²SCAN's elastic constants, Slack's was typically off by a factor of 2.6, either way. The ground state's own program gives the stresses. Our own scripts fit the elastic constants to them, and apply the published formulas."}, "values": {"longitudinal_sound_speed_of_a_polycrystal_in_km/s": 4.86, "shear_sound_speed_of_a_polycrystal_in_km/s": 2.94, "Debye_mean_of_the_sound_speeds_in_km/s": 3.25, "highest_sound_speed_in_any_direction_in_km/s": 5.05, "lowest_sound_speed_in_any_direction_in_km/s": 2.78, "acoustic_impedance_of_a_polycrystal_in_MRayl": 56.7, "Debye_temperature_from_the_elastic_constants_in_K": 375, "least_lattice_thermal_conductivity_at_300_K_by_Cahill's_model_in_W/(m_K)": 0.82, "lattice_thermal_conductivity_at_300_K_by_Slack's_formula_in_W/(m_K)": null}, "structure": {"cell": {"a": 3.286, "c": 14.715}, "sites": [["Hf", "4f", "1/3", "2/3", 0.5823], ["In", "2c", "1/3", "2/3", 0.25], ["C", "2a", 0, 0, 0]], "relaxed_in": "AM05", "starting_structure": "a calculated one from the Materials Project"}, "notes_on_the_results": {"notes": ["Sound, from the elastic constants by VASP's AM05: in a polycrystal 4.86 km/s lengthwise and 2.94 in shear, from a bulk modulus of 141 GPa, a shear modulus of 101 GPa and a density of 11.67 g/cm³. Its acoustic impedance is 56.7 MRayl.", "The three waves' speeds in km/s are 5.05, 3.11 and 2.78 along a; 4.72, 2.78 and 2.78 along c. Over all directions they range from 2.78 to 5.05.", "Debye temperature: 375 K, from a mean speed of 3.25 km/s, which is over the single crystal's directions and weights the slowest waves most.", "Cahill's model gives 0.82 W/(m K) at 300 K for the conductivity that its lattice would have as a glass, which is roughly the least that it could have.", "In AM05 it is a metal, whose electrons carry and scatter heat, so Slack's estimate is left out."]}, "run_times": {"this_calculation": ["The learned potential PET-OMat, finite-difference Hessian to precondition DFT's relaxation, 4 runs (8 atoms): 9 to 10 s each on 4 vCPUs (AMD EPYC), summing to 38 s.", "VASP, AM05 relaxation in a fixed cell for the elastic constants, 4 runs (8 atoms, 2,205 k-points): from 2.7 min (2 steps) to 32 min (3 steps) on 16 vCPUs, summing to 65 min.", "Together these used 17 vCPU-hours."]}}